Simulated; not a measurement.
{"formula": "Na5Sm4Si4O16F", "space_group": "I-4", "property": "refractive index and optical absorption", "method": {"name": "r²SCAN by independent particles, moved to HSE06's gap, without excitons, local fields, phonons or spin–orbit coupling", "program": "our DFT code"}, "notes": ["The 4f electrons of Sm are held in the core, so every transition from or to them is missing, and the real crystal can absorb light below these onsets.", "The onsets share the error of HSE06's gap. In our tests on 19 crystals other than halides to which it gave over 6 eV, HSE06 missed the measured gap, mostly an edge of absorption, by 0.65 eV on average, and was usually too narrow.", "The remaining notes are on the crystal's structure and ground state.", "Sm is calculated as trivalent, with its 4f electrons held in the core, so their moment and levels are left out. Its PAW file is pslibrary's, regenerated with an added f projector that was set by agreement with VASP.", "Sm's empty 4f level may really lie below the conduction band, and narrow the gap.", "The gap in r²SCAN is usually too narrow, unless a real 4f level lies inside it."], "structure": {"cell": {"a": 11.768, "c": 5.455}, "sites": [["Na", "2a", 0, 0, 0], ["Na", "8g", 0.0889, 0.3944, 0.4866], ["Sm", "8g", 0.1164, 0.8167, 0.4773], ["Si", "8g", 0.1026, 0.2474, 0.9898], ["O", "8g", 0.035, 0.2116, 0.7413], ["O", "8g", 0.0477, 0.1849, 0.2273], ["O", "8g", 0.1075, 0.3851, 0.0239], ["O", "8g", 0.2026, 0.7671, 0.0591], ["F", "2b", 0, 0, 0.5]], "relaxed_in": "r²SCAN", "starting_structure": "a calculated one from the Materials Project"}, "values": {"refractive_index_at_long_wavelengths": 1.7, "electronic_permittivity": 2.91, "refractive_index_at_589_nm": 1.72, "refractive_index_at_589_nm_by_polarisation": {"across c": 1.73, "along c": 1.72}, "birefringence_at_long_wavelengths": 0.009, "birefringence_at_589_nm": 0.009, "abbe_number": 59, "onset_of_direct_absorption_at_1_per_μm_eV": 6.83, "onset_above_band_gap_eV": 0.36, "onset_of_direct_absorption_at_10_per_μm_eV": 7.51, "direct_absorption_at_589_nm_per_μm": 0, "efficiency_of_an_ideal_solar_cell_0.5_μm_thick_by_direct_absorption_percent": 0.0}, "ground_state": {"method": "r²SCAN", "program": "our DFT code", "energy_above_hull_meV_per_atom": 0, "magnetic_order_without_4f_moments": "none"}, "notes_on_the_results": {"notes": ["Every transition is moved up by 0.98 eV, which makes the least direct gap 6.51 eV, as in HSE06. The band gap in HSE06 is 6.46 eV, and without phonons nothing is absorbed between the two.", "The transition across r²SCAN's least direct gap, at Γ, is forbidden or nearly so: its Kane energy 2|p|²/m is under 0.01 eV. The first transition at that point whose mean Kane energy is 1 eV or more lies 0.35 eV higher.", "Direct absorption that is under 1 per μm, but can still matter in a thick piece, begins at the least direct gap of 6.51 eV.", "Some polarisation reaches 1 per μm at 6.63 eV, and at 6.90 eV all of them do, a spread of 0.27 eV. By axis, it is first reached at 6.90 eV across c and 6.63 eV along c.", "Up to 14 eV, the mean ε₂, smoothed, has peaks of 4.0 at 10.1 eV and 3.8 at 10.8 eV."], "on_the_method": {"known_error": "We have no test with 4f electrons held in the core, and in our tests on 54 other crystals with direct gaps over 1.2 eV, it missed the refractive index measured below the gap by 3% on average."}}, "run_times": {"this_property": ["Our DFT code, HSE06 single point with band energies (30 atoms, 24 k-points, bands at 2 k-points): 2.1 min on 16 vCPUs (AMD EPYC).", "Our DFT code, r²SCAN single point with independent-particle optics, 2 runs (30 atoms, 45 k-points): 44 s (1 k-point for the optics, 79 empty bands) and 11 min (110 empty bands) on 4 vCPUs (AMD EPYC).", "Together these used 81 vCPU-minutes."]}}